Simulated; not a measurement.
{"property": "capture of carriers at a defect's level", "host": "crystalline InGaZnO₄, with Ga and Zn ordered in rows", "formula": "InGaZnO4", "space_group": "P2/m", "defect": "Li on a site of Zn next to an interstitial F", "symbol": "Li_Zn–F_i", "level": "(+2/+1)", "series": ["Capture at the levels of Li_Zn–F_i in crystalline InGaZnO₄, with Ga and Zn ordered in rows", "Capture at the (+2/+1) level of Li_Zn in crystalline InGaZnO₄, with Ga and Zn ordered in rows, alone and with a neighbouring defect", "Capture at the (+2/+1) level of F_i in crystalline InGaZnO₄, with Ga and Zn ordered in rows, alone and with a neighbouring defect"], "method": "Every value is calculated by DFT, and not measured, in our plane-wave PAW DFT code. Each is under its method's name: the screened hybrid HSE06; DD-r²SCAN, which is r²SCAN with a share of 1/ε∞ = 0.247 of unscreened exact exchange; the middle-range hybrid HISS; or plain r²SCAN, whose gap is too narrow. The cell has 168 sites, on r²SCAN's lattice, with one mean-value k-point and smooth cutoffs centred on 510 eV (HSE06 and HISS) and 570 eV (DD-r²SCAN and r²SCAN). Each charge's start came from a search of many sites, shapes and spins in r²SCAN and HSE06, on an earlier build. HSE06 relaxed those starts. To find two states that a downhill path joins, one charge's structure is then given the other charge and relaxed. Each method relaxed both states at those spins, and followed each along the line through the minima, with closed shells kept unpolarised. Lower electronic states were searched for at both minima's structures, and not at the other points. The points take a looser SCF tolerance than the default, which moved a test's energy by under 0.2 meV. Where the carrier leaves its orbital on the defect, the difference of the two curves is extended as a straight line. Levels have Kumagai and Oba's correction (Phys. Rev. B 89, 195205), and count from that method's own band edges. The ions beyond the cell are added, as a second vibration that a point charge displaces, to the relaxation energies, Huang–Rhys factors, light, barriers and cross-sections. Cross-sections follow Alkauskas, Yan and Van de Walle (Phys. Rev. B 90, 075202), on each method's anharmonic curves. All take HSE06's electron–phonon coupling with the bands within 26 meV of the edge, uncorrected for the cell's charge, and a point charge's Sommerfeld factor at HSE06's harmonic mean mass. That analysis is by our own code. There is no spin–orbit coupling, dispersion term, vibrational entropy or narrowing of the gap by vibrations.", "lab_check": {"result": "This kind missed most of the marks that were set before it was compared with measurements. Only its levels passed. The figures are HSE06's, mostly for Si, Ge and GaN, and no gate oxide or silicon nitride was checked.", "levels": "Passed in HSE06 and DD-r²SCAN, and missed in the other two. 55 of 57 were found, and missed by 0.13 eV on average (10% of the gap), and by up to 0.67. DD-r²SCAN's missed by 0.13, HISS's by 0.18 and r²SCAN's by 0.28. Differences within a host missed by 0.14 eV, which is 90% of their mean size, though those over 0.2 eV had the right sign in 93% of pairs. The only three in oxides (Ga₂O₃ and ZnO) were all about 0.4 eV too shallow (34 to 71% of their depth). HSE06's gaps of GaN and AlN are 8% too narrow, and the other hybrids' 5 to 16% too wide. Oxides' gaps may be further off.", "relaxation_energies": "Missed. 20 were too large by 0.17 eV on average (53% of the measured mean), as an offset and not a factor, and the other hybrids' were larger still. In GaN about 0.07 eV of that comes from how the measured ones are defined. Changes within a host were good to 28%, and those over 0.1 eV had the right sign in 96% of pairs. Ten phonon energies were 37% too low, largely as they leave out the ions beyond the cell.", "light": "Missed. All 16 energies were too low, by 0.45 eV on average (17%; DD-r²SCAN's missed by 12% and HISS's by 11%) and by up to 1.3 in ZnO, though changes over 0.2 eV within a host all had the right sign. Ten widths in GaN were within 11% on average, but their order was unreliable.", "cross_sections": "Missed badly. 30 of 44 got a value. The 16 that release under three times their relaxation energy were off by a median factor of 10, and by up to 10⁵. The other 14 were off by a median factor of about 6,000, and by up to 10¹⁰ or more, nearly all too low, as were all 7 at attractive centres.", "barriers": "Missed. The cross-sections' own had a value for only 11, which missed by 0.02 eV on average, or as much as their size. Of the 16 classical barriers on the curves, 8 were under 0.1 eV, and the rest were 0.12 to 2.3 eV. So a high barrier or a small cross-section here doesn't show that the real capture is slow."}, "known_error": "A random sample, of 69 levels of 25 defects, was repeated in HSE06 in a cell about twice as large, at one k-point. In gaps over 2 eV the levels moved by 0.3% of the gap on average, the relaxation energies by 1.5% of their mean and the barriers by 5% of theirs. In narrower gaps those were 1.3%, 7% and 27%, the last mostly in a few cases. Cross-sections typically moved under twofold, but at worst by over 10⁵ (in Ge). By the later, fuller set of those repeats, about one in nine distances between the minima, and one in seven Huang–Rhys factors, moved by 10% or more. Searching 26 crossings in all coordinates changed their barriers by about 20% of their mean, and lowered 5 by over 0.1 eV. In a small cell, VASP's HSE06 repeated 172 sums of the two relaxation energies to 0.3% of their mean in the wider gaps, and to 0.5% in the narrower. In one more it ended in another electronic state, and was 55% higher. A barrier that rests on an extended curve is rough. Searching 61 defects again, with three times the random moves, found a lower state at 7 of their 183 stable charges (4%).", "definitions": "Q is the mass-weighted distance along the straight line from the higher charge's minimum (x = 0) to the lower's (x = 1). A charge's relaxation energy is its energy at the other's structure above its own minimum. Its phonon energy is from the cell's curvature along Q about that minimum, and its Huang–Rhys factor counts the phonons in its relaxation. A barrier on the curves is the least classical energy at which the two states meet, with the carrier at its band's edge. Tunnelling or a crossing off the line can make a real activation energy far lower, and a repulsive centre's field adds to it. Marcus's is (released − λ)²/4λ, for the mean relaxation energy λ, where the two are within twofold. A capture is inverted if it releases more than the final charge's relaxation energy. Light's energies are vertical ones, between the level and that band's edge. They're given where they lie in the gap and both charges keep the carrier on the defect, and don't show that it glows. A width is at half height, for a Gaussian. It takes one vibration along the line for all those in the cell, and so is narrower than they would give wherever soft and stiff ones both take part. A cross-section is for direct capture by many phonons alone, into one final structure, and is the coefficient over √(3kT/m), with the density-of-states mass. It leaves out capture through excited or hydrogen-like states, other vibrations, Auger capture and light, so a real one can be far larger. The carrier is taken to be in its band, though many oxides trap holes by themselves. A host's atom between the sites, with an empty site beside it, has sometimes just swung aside by about 1 Å, with its bonds whole. A small v is a vacancy.", "notes_with_values_in_HSE06_unless_they_name_another_method": ["Some of these results are doubtful; see the notes after them."], "band_gap_eV": {"HSE06": 3.02, "DD-r²SCAN": 4.08, "HISS": 4.04, "r²SCAN": 1.79}, "level_above_valence_band_eV": {"HSE06": 0.1, "DD-r²SCAN": 0.66, "HISS": 0.53}, "distance_between_the_minima_u½Å": {"HSE06": 3.09, "DD-r²SCAN": 3.72, "HISS": 4.31}, "longest_move_of_an_atom_Å": {"HSE06": 0.18, "DD-r²SCAN": 0.28, "HISS": 0.34}, "part_of_each_relaxation_energy_from_ions_beyond_the_cell_eV": 0.26, "states": [{"charge": 2, "net_spin_μB": 4, "structure_in_HSE06": "One F lies between the sites, with 1 Li at 1.82 Å, 1 Ga at 1.91 Å, 1 Zn at 1.99 Å and 3 O at 2.31 to 2.41 Å. One Li lies on a 5-fold site of Zn, with 1 F at 1.82 Å and 5 O at 1.97 to 2.37 Å. Those two atoms are 1.82 Å apart.", "relaxation_is_a_rough_one_from_an_extended_curve_in": "HSE06, DD-r²SCAN and HISS", "relaxation_energy_eV": {"HSE06": 0.79, "DD-r²SCAN": 1.05, "HISS": 1.23}, "phonon_energy_meV": {"HSE06": 24, "DD-r²SCAN": 24, "HISS": 24}, "Huang_Rhys_factor": {"HSE06": 26.0, "DD-r²SCAN": 37.0, "HISS": 44.0}}, {"charge": 1, "net_spin_μB": 3, "structure_in_HSE06": "One F lies between the sites, with 1 Li at 1.75 Å, 1 Ga at 1.94 Å, 1 Zn at 2.02 Å and 3 O at 2.26 to 2.38 Å. One Li lies on a 5-fold site of Zn, with 1 F at 1.75 Å and 5 O at 1.94 to 2.44 Å. Those two atoms are 1.75 Å apart.", "relaxation_energy_eV": {"HSE06": 1.28, "DD-r²SCAN": 1.49, "HISS": 1.61}, "phonon_energy_meV": {"HSE06": 32, "DD-r²SCAN": 30, "HISS": 30}, "Huang_Rhys_factor": {"HSE06": 35.0, "DD-r²SCAN": 44.0, "HISS": 49.0}}], "electron_capture": {"reaction": "Li_Zn–F_i(+2) + e⁻ → Li_Zn–F_i(+1)", "centre": "attractive", "energy_released_eV": {"HSE06": 2.92, "DD-r²SCAN": 3.42, "HISS": 3.52}, "barrier_rests_on_an_extended_curve_in": "HSE06, DD-r²SCAN and HISS", "Marcus's_barrier_eV": {"HSE06": 0.87, "DD-r²SCAN": 0.91, "HISS": 0.78}, "emitted_light_eV": {"HSE06": 1.65, "DD-r²SCAN": 1.93, "HISS": 1.91}, "its_width_at_0_K_eV": {"DD-r²SCAN": 0.53, "HISS": 0.5}, "doubts_on_the_cross_section": "The coupling was taken at a minimum beyond the stretch over which the curves follow one orbital, so it may be another orbital's. An attractive centre often captures much faster through its hydrogen-like states.", "direct_multiphonon_cross_section_at_300_K_cm²": {"HSE06": 1.4e-20, "DD-r²SCAN": 1.6e-22, "HISS": 2.4e-23}, "its_range_among_the_hybrids_in_decades": 2.8, "in_HSE06": {"coupling_eV_per_u½Å": 0.011, "coupling_taken_at": "Li_Zn–F_i(+2)", "Sommerfeld_factor_at_300_K": 14.0, "coefficient_at_300_K_cm³_per_s": 3.2e-13, "cross_section_cm²": {"150 K": 3.3e-22, "450 K": 1.9e-19}, "its_activation_energy_near_300_K_eV": 0.17}}, "hole_capture": {"reaction": "Li_Zn–F_i(+1) + h⁺ → Li_Zn–F_i(+2)", "centre": "repulsive", "energy_released_eV": {"HSE06": 0.1, "DD-r²SCAN": 0.66, "HISS": 0.53}, "barrier_rests_on_an_extended_curve_in": "DD-r²SCAN", "barrier_on_the_curves_eV": {"DD-r²SCAN": 0.05}, "Marcus's_barrier_eV": {"HSE06": 0.21, "DD-r²SCAN": 0.07, "HISS": 0.14}, "absorbed_light_that_frees_the_carrier_eV": {"HSE06": 1.37, "DD-r²SCAN": 2.15, "HISS": 2.13}, "doubts_on_the_cross_section": "The coupling was taken at a minimum beyond the stretch over which the curves follow one orbital, so it may be another orbital's.", "direct_multiphonon_cross_section_at_300_K_cm²": {"HSE06": 4.4e-21, "DD-r²SCAN": 3e-18, "HISS": 1.2e-19}, "its_range_among_the_hybrids_in_decades": 2.8, "in_HSE06": {"coupling_eV_per_u½Å": 0.025, "coupling_taken_at": "Li_Zn–F_i(+2)", "Sommerfeld_factor_at_300_K": 0.00055, "coefficient_at_300_K_cm³_per_s": 3.6e-14, "cross_section_cm²": {"150 K": 2.4e-24, "450 K": 1.1e-19}, "its_activation_energy_near_300_K_eV": 0.23}}, "agreement_between_methods": {"the_level_lies": {"in the gap's lower half": "HSE06, DD-r²SCAN and HISS"}, "the_lower_barrier_on_the_curves_is": {"the hole's": "HSE06, DD-r²SCAN and HISS"}, "the_electron's_capture_is": {"inverted": "HSE06, DD-r²SCAN and HISS"}, "the_hole's_capture_is": {"not inverted": "HSE06, DD-r²SCAN and HISS"}, "range_of_λ_among_the_hybrids_as_percent_of_its_mean": 31}, "atoms_in_HSE06": {"orbital_that_takes_the_carrier": "By Löwdin's projections at x = 0.5 and one k-point, which can make like atoms differ, it has 45% on O6 (mostly p) and 26% on O10 (mostly p), and 9% on the half of the atoms that is furthest from the defect.", "bonds_and_near_distances_that_change_most_Å_from_+2_to_+1": ["O6–O10 2.37 → 2.64", "Zn1–O6 2.318 → 2.050", "Ga1–O6 2.090 → 1.918", "Zn1–O3 2.150 → 2.277", "Ga2–O10 2.348 → 2.221", "O5–Li1 2.366 → 2.445", "Ga2–O9 1.869 → 1.947"], "columns": "atom | place at x = 0, in Å from the defect's middle | move to x = 1, in Å | moments at x = 0 and 1, in μB | Bader charges likewise", "nearest_atoms": ["F1 | -0.06 -0.91 0.02 | -0.01 0.13 -0.07 | 0.05 0.06 | -0.79 -0.79", "Li1 | 0.06 0.91 -0.02 | 0.04 0.07 -0.02 | 0.01 0.01 | 0.91 0.90", "Ga1 | -1.68 -1.91 0.07 | 0.09 -0.05 -0.03 | 0.01 0.01 | 2.05 2.05", "O1 | 0.08 2.88 0.03 | 0.00 0.03 0.00 | 0.79 0.78 | -0.83 -0.84", "Zn1 | 1.69 -1.85 0.00 | -0.12 -0.11 -0.02 | 0.02 0.01 | 1.41 1.41", "O2 | -0.06 0.97 -2.02 | 0.01 0.03 -0.02 | 0.05 0.04 | -1.29 -1.30", "O3 | 2.02 0.20 0.53 | -0.01 0.00 0.01 | 0.46 0.51 | -1.07 -1.03", "O4 | 0.03 1.04 2.23 | 0.00 0.01 0.01 | 0.01 0.01 | -1.33 -1.33", "O5 | -2.12 0.07 0.38 | 0.00 -0.02 0.03 | 0.63 0.67 | -0.93 -0.89", "O6 | -0.11 -3.26 0.37 | 0.02 0.13 -0.12 | 0.55 0.00 | -0.99 -1.34", "O7 | -1.69 -1.94 -1.87 | -0.02 0.03 -0.04 | 0.02 0.01 | -1.31 -1.32", "O8 | 1.59 -1.93 -1.99 | 0.01 0.02 -0.03 | 0.02 0.01 | -1.29 -1.30", "Ga2 | -0.04 -5.03 -0.15 | 0.00 0.10 0.13 | 0.00 0.00 | 1.98 1.99", "O9 | -0.04 -4.82 -2.00 | 0.00 -0.01 0.04 | 0.01 0.00 | -1.33 -1.33", "O10 | -0.09 -4.78 2.19 | 0.01 -0.12 0.01 | 0.33 0.00 | -1.14 -1.34"]}, "curves_in_HSE06": {"columns": "x | Q in u½Å | the cell's energy in eV above its own minimum, of Li_Zn–F_i(+2) | of Li_Zn–F_i(+1). Brackets mark a point that the curve leaves out, as one charge's electrons are changing their state there or before it, and a dash one that wasn't obtained.", "points": ["-1.86 | -5.73 | 2.609 | –", "-1.39 | -4.28 | 1.412 | –", "-0.93 | -2.86 | 0.611 | –", "-0.47 | -1.46 | 0.154 | (1.233)", "0.00 | 0.00 | 0.000 | (1.017)", "0.25 | 0.77 | 0.040 | 0.610", "0.50 | 1.54 | 0.152 | 0.279", "0.75 | 2.32 | 0.304 | 0.072", "1.00 | 3.09 | (0.424) | 0.000", "1.35 | 4.18 | (0.609) | 0.153", "1.69 | 5.22 | – | 0.619", "2.02 | 6.24 | – | 1.423", "2.35 | 7.25 | – | 2.629"]}, "host_crystal": {"primitive_cell_Å": ["6.6346 0.0248 0.0275", "-1.6479 2.8543 0.0000", "1.6985 0.9806 8.6074"], "supercell_matrix": [[-2, -3, 1], [0, 3, -1], [-1, -3, -1]], "nearest_image_Å": 13.2, "means_over_directions_in_r²SCAN": {"optical_permittivity": 4.05, "static_permittivity": 11.9, "mean_longitudinal_optical_phonon_meV": 70}, "masses_of_one_band_and_valley_in_HSE06": {"electron": {"density_of_states": 0.25, "harmonic_mean": 0.25}, "hole": {"density_of_states": 2.1, "harmonic_mean": 1.7}}}, "notes_on_the_results": {"notes_with_values_in_HSE06_unless_they_name_another_method": ["The search for starts, in HSE06 or r²SCAN, met a state well under its own lowest Li_Zn–F_i(+2), at this charge or another, in which the host had rearranged further or another defect had formed. That state wasn't taken as a start.", "In HSE06 the carrier changes its orbital on the defect between the minima. The curves keep to one orbital, so barriers beyond that change are less sure.", "In r²SCAN a carrier spread over the cell on relaxing, so there are no values."]}, "run_times": ["HSE06 relaxation and search for lower electronic states in our DFT code, 3 runs (169 atoms): 49 to 72 s each on one H100.", "HSE06 in our DFT code: both charges' relaxations, the points of both curves, and the searches for lower electronic states (169 atoms): 300 s on one H100.", "HSE06 relaxation of the perfect supercell, and band edges in the primitive cell, in our DFT code (168 atoms): 20 s on one H200.", "HSE06 electron–phonon couplings with the band edges in our DFT code (169 atoms): 119 s on one H100.", "DD-r²SCAN in our DFT code: both charges' relaxations, the points of both curves, and the searches for lower electronic states (169 atoms): 411 s on one H100.", "DD-r²SCAN relaxation of the perfect supercell, and band edges in the primitive cell, in our DFT code (168 atoms): 20 s on one H200.", "HISS in our DFT code: both charges' relaxations, the points of both curves, and the searches for lower electronic states (169 atoms): 453 s on one H100.", "HISS relaxation of the perfect supercell, and band edges in the primitive cell, in our DFT code (168 atoms): 41 s on one H200.", "r²SCAN in our DFT code: both charges' relaxations, the points of both curves, and the searches for lower electronic states (169 atoms): 1,926 s on 32 vCPUs (AMD EPYC 9755).", "r²SCAN relaxation of the perfect supercell, and band edges in the primitive cell, in our DFT code (168 atoms): 36 s on 32 vCPUs (AMD EPYC)."]}